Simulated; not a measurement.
{"formula": "NiGe", "space_group": "Pnma", "property": "barrier to an atom's migration", "of": {"atom": "Ge", "mechanism": "interstitial", "path": "the easiest"}, "method": {"name": "a search for hops in the learned potential PET-MAD, which gave no path to be calculated in r²SCAN", "program": "UPET 0.3.1 and ASE 3.30", "known_error": "For self-interstitials in our tests, plain r²SCAN was within 0.06 eV of the measured barrier in four pure metals, and 0.8 eV above it in platinum."}, "notes": ["The search ran in the learned potential PET-MAD, in a supercell of 64 atoms that repeats every 10.5 Å, with the crystal's lattice held. The interstitial and its saddles were then relaxed again in a cell of 256 atoms (15.8 Å), whose energies are given.", "Within one search, any second potential only recalculates the energies, with no atom moved, and its figures aren't given here."], "caution": "Some of these results are doubtful; see the notes after them.", "structure": {"cell": {"a": 5.317, "b": 3.443, "c": 5.807}, "sites": [["Ni", "4c", 0.0049, 0.25, 0.1924], ["Ge", "4c", 0.1906, 0.25, 0.5857]], "relaxed_in": "r²SCAN", "starting_structure": "a measured one from the Crystallography Open Database"}, "values": {"barrier_eV": null}, "ground_state": {"method": "r²SCAN", "program": "dft", "energy_above_hull_meV_per_atom": 0, "magnetic_order": "none"}, "notes_on_the_results": {"notes": ["No barrier is given, since in the learned potential PET-MAD the extra Ge takes a site of Ni and pushes that atom out, which would then move on in its place.", "The interstitial can rest in several forms. The lowest turned up only along one of the paths, and is at (0.48, 0.25, 0.31), with 3 Ni at 2.32 to 2.66 Å and 4 Ge at 2.44 to 2.69 Å (1 atom of Ni has moved 2.1 Å). Form A, which is 0.19 eV higher, is at (0.01, 0.20, 0.19), with 2 Ni at 2.34 to 2.57 Å and 6 Ge at 2.44 to 2.80 Å (1 atom of Ni has moved 2.2 Å). Form B, which is 1.30 eV higher, is at (0.20, 0.75, 0.42), with 6 Ni at 2.32 to 2.49 Å and 4 Ge at 2.39 Å.", "Energies are counted from the interstitial's lowest form. The interstitial's lowest hops are one from form B to form B, in which 2 atoms move together, by 2.02 and 1.98 Å, with its saddle at 1.61 eV; one from form A to form B, in which 2 atoms move together, by 2.27 and 1.98 Å, at 1.81 eV; one from form B to form B, in which 2 atoms move together, by 1.98 and 1.98 Å, at 1.81 eV; one from form A to form B, of 2.33 Å, at 1.85 eV; one from form A to form A, in which 2 atoms move together, by 2.34 and 2.31 Å, at 1.89 eV. Of 26 candidate hops, 13 were followed to a saddle, and 5 of those proved to be several hops in a row.", "As the potential relaxes them, without DFT, the hops that it followed to a saddle cross the crystal in the bc plane at 1.61 eV, which fails a check and may be far off. That figure doesn't count as a value. Halfway along, and roughly relaxed by the potential in the smaller cell, one hop whose saddle wasn't reached lies at 1.50 eV. The search broke down there, so that is no result. Its band had its highest image at 16.15 eV when given up, which is no result either. Every barrier, place, length and energy here, but the perfect crystal's, comes from structures that the learned potential relaxed and DFT didn't.", "In hindsight, the atoms don't move in step in the hop whose moves are 2.34 and 2.31 Å, though they're said to move together. At the top of its path, at least one of them has under a third of the fastest one's pace, for the length of its move."]}, "run_times": {"this_property": ["The learned potential PET-MAD, relaxations and nudged elastic bands for an interstitial's hops (65 atoms, at least 13 paths, minima and saddles relaxed again with 257 atoms): 2.1 h on 16 vCPUs (Intel Xeon)."]}}